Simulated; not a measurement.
{"formula": "Sr3Co4Sn4", "space_group": "I-43m", "property": "optical response and colour of a metal", "method": {"name": "r²SCAN", "program": "dft", "known_error": "In our tests on 21 metals, its reflectance near 633 nm missed the measured one by 4 percentage points in the median, but by 19 to 28 in copper, TiN and AuAl₂, and in an earlier test by 38 in VN."}, "notes": ["The spectrum is that of independent particles, without local fields or spin–orbit coupling. The free electrons' damping isn't calculated, but taken as 0.1 eV. The transitions between bands are smeared by 0.1 eV, and their lifetimes, which would smooth peaks and dips, are left out.", "A reflectance is a flat surface's at normal incidence, and the colour is that of its mirror reflection in daylight. They and ε are means over polarisations. The film is free-standing and has that mean ε, and the sunlight is AM1.5G. The sphere is far smaller than the wavelength, and a value for a range is a mean over photon energy.", "These are the figures of the magnetic order that is given, and can change much with that order. The plasma energy and colour can be far off if the moments are false. Its magnetic order, with its orbitals, has less symmetry than the structure, and so adds to any difference between polarisations. Domains, or warmth, would average that part out.", "The lowest plasmon is taken as the first energy at which ε₁ rises through zero with an ε₂ under 2, or under 5 if that zero is sharp. The strongest peak of energy loss can lie far higher. Over 8 eV ε₁ often grazes zero, so the plasmon can be many eV wide, and another zero could have counted. Its energy hasn't been tested against measurement.", "The remaining notes are on the crystal's structure and ground state.", "r²SCAN puts the magnetic metals Cr, Fe and Co too low in energy beside many of their compounds, so one that has been made can seem unstable, most of all where that element is among its competing phases.", "A non-collinear magnetic order, of which none was calculated, may be lower.", "r²SCAN can give a metal moments that are too large, or that the real one lacks, and can choose the wrong order."], "caution": "The crystal's structure or ground state is in some doubt; see the notes after the results.", "structure": {"cell": {"a": 7.987}, "sites": [["Sr", "6b", 0, 0.5, 0.5], ["Co", "8c", 0.1138, 0.1138, 0.1138], ["Sn", "8c", 0.3016, 0.3016, 0.3016]], "relaxed_in": "r²SCAN", "starting_structure": "a calculated one from the Alexandria database"}, "values": {"unscreened_plasma_energy_of_free_electrons_eV": 1.77, "polarisation_of_plasmon_and_onset": "in the direction in which the crystal conducts best", "lowest_plasmon_eV": 12.69, "interband_onset_eV": null, "reflectance_percent": {"450 nm": 47, "550 nm": 47, "633 nm": 53, "650 nm": 54}, "permittivity_at_633_nm": {"ε1": -2.1, "ε2": 16}, "interband_ε2": {"0.5 eV": 46, "0.75 eV": 37, "1 eV": 37, "1.25 eV": 27, "1.5 eV": 24, "2 eV": 16, "3 eV": 11, "5 eV": 7.0}, "plasmonic_quality_−ε1/ε2_at_633_nm": 0.13, "colour_CIELAB": {"L*": 75, "a*": 2, "b*": 2, "C*": 3}, "sunlight_absorbed_by_an_opaque_piece_percent": 47, "daylight_through_a_10_nm_film_percent": 30, "width_of_hyperbolic_range_eV": null, "absorption_of_a_small_sphere_in_water_um2_per_um3": {"400 to 700 nm": 18, "700 to 1350 nm": 5.3}, "mean_interband_ε2_from_800_to_2500_nm": 33}, "ground_state": {"method": "r²SCAN", "program": "dft", "energy_above_hull_meV_per_atom": 210, "magnetic_order": "ferrimagnetic", "kind_of_order_is_decided_in_this_method": false}, "notes_on_the_results": {"notes": ["The free electrons' plasma energy is 1.77 eV (1.9 at 35° from a, 1.9 at 43° from c and 1.5 at 55° from a). The plasmon is given for light polarised in the direction in which the crystal conducts best. That polarisation's ε₁ first rises through zero at 0.19 eV, but with an ε₂ of 68 that is too damped to count as a plasmon. The lowest zero that is sharp, or has little loss, is the plasmon at 12.69 eV.", "Up to 8 eV, the mean ε₂ of the transitions between bands has a local peak of 47 at 0.5 eV. For light polarised in the direction in which the crystal conducts best, the ε₂ of the transitions between bands is already over 1 at 0.3 eV, the lowest energy that is looked at, so no onset is given. A clear window, in which it stays under 1 just above the plasmon, is looked for only where the plasmon lies under 5 eV.", "At 633 nm, depending on the polarisation, the reflectance runs from 51 to 57%, a contrast of 5 points by the unrounded values.", "The absorption of a small sphere of it in water has no strong, clear peak between 0.5 and 5 eV, but rises to 71 μm² per μm³ by 5 eV. The sphere's plasmon needs ε₁ near −3.5 and a small ε₂.", "From 2.28 eV to 2.53 eV, ε₁ is negative for one polarisation and positive for another, and that is the widest of several such stretches. But to count as hyperbolic it has to be larger in size than ε₂ in both, and no such range is 0.05 eV wide. Within that stretch it comes nearest at 2.36 eV, where ε is −0.81 + 15i at 55° from b and 0.82 + 14i at 35° from a.", "The order of its spins splits polarisations that the structure makes alike, so its contrast between polarisations and any hyperbolic range may owe something to that order, and aren't given as values.", "The remaining notes are on the crystal's structure and ground state.", "The magnetic order is undecided, since the lowest states are too close to rank with confidence.", "In its magnetic order, a distortion strains the crystal by up to 1.9% and shifts atoms by up to 0.09 Å, which is averaged out in the structure that is given."]}, "run_times": {"this_property": ["r²SCAN single point with independent-particle optics (11 atoms, 8×8×8 k-mesh, 186 bands, k·p interpolation between the k-points, spin-polarised): 3.5 min on 16 vCPUs (Intel Xeon)."]}}